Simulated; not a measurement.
{"material": "amorphous SiO₂/largely crystalline HfO₂ with an oxide layer of B", "family": "dipole layers between amorphous silica and largely crystalline hafnia", "design": {"dopant": "B", "codopant": null, "share": 50}, "added_cations_1e14_per_cm2": {"B": 7.26}, "method": "Learned potentials made this structure. NEP89 quenched the two films, and PET-MAD relaxed them, and then, with every mass set to 25 u, melted the middle of the stack at 5000 K, held it at 3200 K for 4.5 ps, cooled it to 1400 K in 9 ps and then to 100 K, and relaxed it. r²SCAN at 500 eV (PAW, Γ point, dipole correction) then relaxed it for up to 12 steps, towards 0.12 eV/Å. Atoms tagged 0 stayed where the potentials put them, and those tagged 2 moved as one body. A threshold shift is the vacuum step of a blank, which is the same stack with a layer of HfO₂, less this stack's.", "check_against_measurements": "This method missed its check: for six elements, differences between mean shifts were 0.32 V off, where 0.25 was allowed and predicting no change gives 0.44. That supports a large change's direction, and not its size. The other quantities are unchecked. No measured shift was compared for B.", "limits": "There is no silicon channel, gate metal or fixed charge, and the layer was put at the interface by hand. The potentials have no explicit long-range electrostatics. PET-MAD's energies favour large dipoles more than r²SCAN's do, so it probably exaggerates differences between layers. The slab's free faces can set its gap.", "note": "This is one small glass. Its step scatters by about 0.8 V from glass to glass, so only the mean of many is a prediction. A state's shares are as the DFT code divides it among the atoms, and another division would give other shares.", "caution": "Some of these results are doubtful; see the notes after them.", "zero_of_the_shifts": "The blank only adds HfO₂ to HfO₂, which should shift nothing, yet its vacuum step lies 0.26 ± 0.05 V from that of the stack with no layer, for an unknown cause. So the zero of these shifts is unsure by about that much, and those from the blank were mostly more negative than the measured ones. This layer's mean shift is negative from the blank and positive from the stack with no layer, so the calculation doesn't show which way it moves a threshold.", "threshold_shift_of_all_cells_V": {"mean": -0.07, "standard_error": 0.08, "cells": 127, "mean_from_the_stack_with_no_layer": 0.189}, "r2SCAN": {"vacuum_step_hafnia_less_silica_eV": 0.387, "slab_gap_eV": 3.281, "highest_filled_state_shares": {"O": 0.95, "Si": 0.0, "Hf": 0.05, "B": 0.0}, "lowest_empty_state_shares": {"O": 0.41, "Si": 0.06, "Hf": 0.46, "B": 0.07}, "threshold_shift_V": -1.653, "largest_force_left_eV_per_angstrom": 0.092, "dopants": {"B": {"effective_coordination_number": 2.95, "oxygen_bond_angstrom": 1.368, "share_of_its_oxygens_on_Si": 0.45, "share_of_its_oxygens_on_Hf": 0.55}}, "Si_O_Si_bridges": 38, "oxygens_on_one_Si": 20, "O_O_bonds": 0}, "structure_from_the_learned_potentials": {"cell_angstrom": [10.5, 10.5, 29.0], "elements": "O O Si O O O O O O Si Si O Si Si Si O O O Si O O O Si O O O Si Si O O Si O O O Si O Si O O Si O O O O O Si O Si O Si Si O O Si Si Si O O O O O Si O O O O Si Si O O O O Hf O O Hf Hf O O Hf O O O Hf O O O O O O O O O Hf O O O Hf Hf O O Hf O Hf O O Hf O Hf O Hf O O O Hf O Hf Hf O O O O O Hf Hf O Hf Hf Hf Hf O O O O O O Hf O O O O Hf O O B O O O B B B B B O O O O O O O B O B O", "tags": "01111011100000101111101111100001011011100010001001100011011011101101010121122121111122211211222211222111122221212111122222112112111111221122222211111111111111111111", "positions_angstrom": [[4.499, 5.243, 8.279], [2.013, 2.599, 9.909], [8.956, 8.822, 13.933], [8.464, 7.774, 19.128], [0.018, 6.704, 9.826], [5.368, 9.921, 8.109], [10.266, 9.705, 14.444], [8.714, 0.418, 10.602], [0.23, 4.844, 11.429], [0.792, 3.009, 8.93], [7.914, 2.068, 6.655], [8.447, 5.785, 8.789], [2.76, 0.124, 5.915], [0.438, 2.083, 6.145], [8.884, 6.708, 9.99], [2.792, 8.955, 5.502], [2.654, 5.678, 10.305], [8.094, 5.992, 11.245], [1.13, 6.059, 10.809], [6.426, 7.218, 12.784], [8.516, 8.296, 9.896], [0.823, 3.657, 5.76], [3.616, 10.053, 11.418], [6.292, 1.219, 10.102], [0.36, 9.318, 10.7], [8.166, 2.953, 11.36], [3.183, 2.653, 11.01], [3.788, 9.513, 8.302], [1.086, 4.467, 8.211], [6.609, 2.054, 5.65], [2.963, 7.455, 6.332], [4.322, 3.603, 10.37], [4.731, 3.863, 6.025], [7.915, 6.195, 15.612], [4.206, 5.153, 9.884], [4.02, 1.155, 5.496], [5.507, 4.097, 14.156], [7.106, 0.983, 12.658], [4.783, 9.396, 12.228], [8.201, 5.135, 7.332], [9.337, 1.757, 5.902], [6.716, 5.608, 6.763], [10.253, 2.963, 12.889], [8.079, 3.522, 7.359], [2.84, 0.066, 7.534], [6.01, 0.874, 8.525], [5.4, 5.9, 10.714], [5.057, 2.26, 6.183], [9.622, 5.495, 6.561], [9.741, 3.473, 11.413], [7.538, 1.428, 11.181], [3.342, 8.028, 7.809], [1.396, 0.926, 5.455], [5.08, 5.308, 6.75], [0.288, 3.912, 14.146], [9.119, 9.165, 18.715], [7.493, 1.018, 7.846], [3.628, 1.159, 11.39], [2.152, 0.244, 15.19], [1.676, 6.366, 6.349], [6.407, 4.634, 12.908], [6.565, 5.918, 11.884], [10.035, 2.956, 9.899], [4.261, 6.503, 5.952], [3.439, 9.52, 9.899], [2.166, 9.524, 12.222], [0.707, 5.04, 6.699], [9.223, 9.419, 10.841], [0.707, 1.94, 7.727], [5.468, 2.505, 14.366], [5.08, 1.998, 7.796], [8.924, 8.966, 12.342], [9.028, 4.727, 22.006], [7.485, 2.88, 18.63], [5.43, 7.452, 15.59], [3.777, 2.14, 23.112], [7.277, 2.141, 23.114], [0.677, 2.886, 15.331], [5.526, 6.089, 23.487], [6.885, 1.02, 14.633], [2.122, 2.183, 19.138], [0.226, 8.83, 18.454], [5.44, 7.416, 19.375], [5.624, 8.614, 13.902], [0.273, 8.863, 21.73], [9.03, 3.285, 23.536], [3.776, 8.863, 21.727], [1.84, 10.062, 19.781], [9.733, 2.81, 19.261], [3.781, 6.141, 21.528], [8.1, 9.984, 17.726], [6.082, 4.589, 15.638], [7.271, 8.862, 21.729], [9.021, 9.975, 22.013], [7.275, 6.143, 21.528], [9.022, 0.841, 23.486], [2.229, 4.902, 19.807], [0.024, 1.045, 15.621], [5.524, 9.979, 22.016], [7.281, 3.612, 21.72], [2.026, 3.282, 23.53], [2.276, 4.039, 18.038], [5.076, 2.206, 19.167], [5.513, 3.757, 18.025], [1.419, 5.503, 16.924], [0.277, 6.143, 21.527], [5.529, 4.729, 22.005], [5.525, 0.844, 23.493], [0.274, 7.386, 23.116], [5.15, 10.404, 14.833], [3.775, 7.387, 23.116], [2.742, 3.308, 12.422], [9.021, 8.531, 23.541], [6.068, 1.361, 16.833], [0.345, 1.244, 19.416], [3.568, 8.067, 14.412], [7.117, 6.382, 19.453], [0.275, 2.14, 23.11], [2.025, 6.087, 23.483], [3.779, 3.611, 21.718], [2.025, 0.84, 23.483], [0.273, 0.892, 21.527], [3.281, 6.911, 16.515], [6.859, 0.83, 18.639], [7.271, 7.387, 23.117], [1.649, 4.78, 13.87], [3.738, 6.465, 19.474], [2.025, 9.974, 22.011], [1.776, 8.997, 14.409], [3.734, 0.787, 19.402], [5.536, 10.283, 19.757], [5.605, 4.824, 19.846], [3.642, 0.02, 17.588], [9.185, 10.34, 19.88], [3.783, 0.892, 21.529], [2.025, 8.53, 23.539], [4.04, 1.087, 16.07], [2.309, 7.823, 19.132], [7.272, 0.893, 21.53], [0.277, 3.612, 21.716], [5.522, 8.534, 23.545], [2.029, 4.726, 22.005], [9.025, 6.089, 23.485], [5.528, 3.287, 23.531], [6.968, 5.478, 16.243], [9.594, 4.929, 14.529], [0.202, 0.843, 17.488], [1.377, 7.372, 11.829], [1.264, 8.7, 11.49], [8.579, 3.526, 19.21], [1.441, 8.837, 19.105], [2.819, 4.244, 13.411], [1.909, 6.642, 16.376], [9.374, 7.277, 14.178], [7.539, 9.376, 14.493], [1.221, 7.605, 15.674], [8.663, 1.48, 15.284], [3.692, 2.897, 16.911], [8.557, 4.774, 19.745], [3.993, 4.677, 13.961], [8.977, 6.118, 14.774], [6.878, 5.42, 17.598], [4.096, 7.424, 15.579], [3.976, 5.078, 17.987]]}, "structure_after_r2SCAN": {"cell_angstrom": [10.5, 10.5, 29.0], "elements": "O O Si O O O O O O Si Si O Si Si Si O O O Si O O O Si O O O Si Si O O Si O O O Si O Si O O Si O O O O O Si O Si O Si Si O O Si Si Si O O O O O Si O O O O Si Si O O O O Hf O O Hf Hf O O Hf O O O Hf O O O O O O O O O Hf O O O Hf Hf O O Hf O Hf O O Hf O Hf O Hf O O O Hf O Hf Hf O O O O O Hf Hf O Hf Hf Hf Hf O O O O O O Hf O O O O Hf O O B O O O B B B B B O O O O O O O B O B O", "tags": "01111011100000101111101111100001011011100010001001100011011011101101010121122121111122211211222211222111122221212111122222112112111111221122222211111111111111111111", "positions_angstrom": [[4.499, 5.243, 8.279], [2.1, 2.623, 9.794], [8.825, 9.079, 13.74], [7.944, 8.129, 18.721], [-0.017, 6.84, 9.712], [5.368, 9.921, 8.109], [10.108, 10.05, 14.121], [8.672, 0.57, 10.507], [0.118, 4.99, 11.344], [0.792, 3.009, 8.93], [7.914, 2.068, 6.655], [8.447, 5.785, 8.789], [2.76, 0.124, 5.915], [0.438, 2.083, 6.145], [8.844, 6.867, 9.874], [2.792, 8.955, 5.502], [2.585, 5.767, 10.24], [8.015, 6.289, 11.159], [1.061, 6.18, 10.722], [6.296, 7.317, 12.802], [8.5, 8.452, 9.657], [0.823, 3.657, 5.76], [3.58, 10.136, 11.374], [6.251, 1.304, 10.074], [0.276, 9.45, 10.611], [8.16, 3.082, 11.299], [3.162, 2.726, 10.99], [3.788, 9.513, 8.302], [1.086, 4.467, 8.211], [6.609, 2.054, 5.65], [2.963, 7.455, 6.332], [4.299, 3.755, 10.472], [4.731, 3.863, 6.025], [7.679, 6.42, 15.307], [4.158, 5.265, 9.877], [4.02, 1.155, 5.496], [5.391, 4.231, 13.815], [7.065, 1.125, 12.598], [4.712, 9.433, 12.182], [8.201, 5.135, 7.332], [9.337, 1.757, 5.902], [6.716, 5.608, 6.763], [10.225, 3.152, 12.94], [8.079, 3.522, 7.359], [2.84, 0.066, 7.534], [6.01, 0.874, 8.525], [5.322, 6.132, 10.614], [5.057, 2.26, 6.183], [9.622, 5.495, 6.561], [9.729, 3.569, 11.421], [7.504, 1.558, 11.14], [3.342, 8.028, 7.809], [1.396, 0.926, 5.455], [5.08, 5.308, 6.75], [0.214, 4.241, 14.126], [8.625, 9.487, 18.249], [7.493, 1.018, 7.846], [3.642, 1.239, 11.361], [1.96, 0.677, 14.796], [1.676, 6.366, 6.349], [6.382, 4.741, 12.638], [6.495, 6.127, 11.776], [10.118, 2.926, 9.981], [4.261, 6.503, 5.952], [3.408, 9.568, 9.871], [2.089, 9.665, 12.096], [0.707, 5.04, 6.699], [9.136, 9.553, 10.685], [0.707, 1.94, 7.727], [5.291, 2.648, 14.027], [5.08, 1.998, 7.796], [8.719, 9.049, 12.14], [8.565, 5.002, 21.546], [7.155, 3.141, 18.349], [5.198, 7.614, 15.603], [3.314, 2.415, 22.651], [6.814, 2.416, 22.653], [0.564, 3.334, 15.429], [5.062, 6.364, 23.026], [6.743, 1.225, 14.592], [1.746, 2.42, 18.677], [-0.281, 9.106, 18.117], [4.983, 7.659, 18.924], [5.511, 8.743, 13.911], [-0.19, 9.139, 21.27], [8.566, 3.56, 23.075], [3.313, 9.138, 21.266], [1.394, 10.347, 19.338], [9.482, 3.207, 18.586], [3.317, 6.416, 21.067], [7.605, 10.3, 17.256], [5.892, 4.766, 15.283], [6.808, 9.137, 21.268], [8.558, 10.251, 21.553], [6.811, 6.418, 21.067], [8.559, 1.116, 23.025], [1.808, 5.127, 19.316], [-0.131, 1.424, 15.285], [5.061, 10.254, 21.556], [6.818, 3.888, 21.259], [1.562, 3.557, 23.069], [1.87, 4.263, 17.546], [4.737, 2.412, 18.818], [5.172, 3.95, 17.64], [1.1, 5.915, 16.602], [-0.186, 6.418, 21.066], [5.066, 5.004, 21.544], [5.062, 1.119, 23.032], [-0.19, 7.661, 22.656], [5.031, 10.566, 14.665], [3.312, 7.662, 22.656], [2.533, 3.338, 12.354], [8.557, 8.806, 23.08], [5.804, 1.769, 16.536], [-0.039, 1.578, 18.983], [3.379, 8.363, 14.436], [6.667, 6.666, 19.036], [-0.188, 2.415, 22.649], [1.561, 6.362, 23.022], [3.316, 3.886, 21.257], [1.562, 1.116, 23.022], [-0.191, 1.167, 21.066], [2.99, 7.387, 16.597], [6.55, 1.107, 18.51], [6.808, 7.662, 22.657], [1.59, 5.011, 13.709], [3.279, 6.708, 18.968], [1.561, 10.249, 21.55], [1.624, 9.345, 14.246], [3.337, 1.025, 18.968], [5.11, 10.5, 19.373], [5.184, 5.084, 19.414], [3.337, 0.229, 17.167], [8.605, 10.736, 19.383], [3.319, 1.167, 21.068], [1.561, 8.805, 23.078], [3.834, 1.348, 15.718], [1.777, 8.065, 18.818], [6.809, 1.168, 21.069], [-0.186, 3.887, 21.255], [5.059, 8.809, 23.084], [1.565, 5.001, 21.544], [8.562, 6.364, 23.024], [5.064, 3.562, 23.07], [6.721, 5.683, 15.909], [9.488, 5.241, 14.348], [-0.104, 0.971, 17.092], [1.318, 7.505, 11.71], [1.194, 8.828, 11.37], [8.278, 3.849, 18.751], [0.949, 9.103, 18.742], [2.703, 4.404, 13.201], [1.615, 7.111, 16.292], [9.293, 7.578, 14.102], [7.423, 9.584, 14.361], [1.0, 8.121, 15.61], [8.52, 1.879, 15.046], [3.375, 3.112, 16.495], [8.219, 5.069, 19.34], [3.923, 4.89, 13.541], [8.828, 6.402, 14.599], [6.574, 5.618, 17.246], [3.866, 7.745, 15.624], [3.602, 5.241, 17.533]]}, "notes_on_the_results": {"known_limit": "The melt's height was fixed by an assumed volume for each oxide, mostly near its crystal's, so the added thickness largely repeats that input, and says little about which volumes suit a glass. Also, the blank's own HfO₂ opens about two Si–O–Si bridges a cell, and leaves about four more oxygens on one Si, so a gain in bridges against the blank needn't mean that a layer makes any. "}, "run_times": ["melt and quench of 2 cells with the learned potential PET-MAD, 64 runs (164 atoms): 2,351 to 4,803 s each on 4 vCPUs (AMD EPYC, Intel Xeon).", "r²SCAN relaxation, 128 runs (164 atoms): 96 to 655 s each on 16 vCPUs (AMD EPYC, Intel Xeon).", "HSE06 single point, 4 runs (164 atoms): 414 to 902 s each on 16 vCPUs (AMD EPYC, Intel Xeon)."]}